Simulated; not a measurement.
{"film": "amorphous In–Ga–Zn oxide (In:Ga:Zn = 5:1:6)", "defect": "one H in an oxygen vacancy", "method": "Plane-wave PAW DFT in VASP 6.6.1, with the potentials In_d, Ga_d_GW, Zn, O and H, at 450 eV, in a periodic amorphous cell of about 72 metal atoms, made self-consistent at the one k-point (¼, ¼, ¼). Each run begins with a rough one in PBEsol, which in a charged cell gives a BRMIX warning, as it starts from neutral atoms. Every run is a single point at a structure that r²SCAN relaxed in our DFT code, in a cell that a learned potential had quenched. A defect's structure is a minimum from a search about one site. It needn't be the lowest there, nor its charge the stable one. The cell has one defect for about 100 O, and a uniform background cancels any charge. Its O are matched to the perfect film's by the least movement, which also names any vacant site, and a distance from the defect is from the nearest of that site and its H. r²SCAN and LAK are meta-GGAs, and HSE06 is a screened hybrid. A quadrupole coupling, as NMR sees it, is C_Q = eQV_zz/h, where V_zz is the largest principal value in size of the electric field gradient at the nucleus, with the atoms at rest and no spin. η is that tensor's asymmetry, from 0 to 1, and near 1 the sign of C_Q means little. Q is 2.85783 for ²H, −25.58 for ¹⁷O, 772 for ¹¹⁵In, 107 for ⁷¹Ga and 122 for ⁶⁷Zn, in mb (Pyykkö, Mol. Phys. 116, 1328, 2018), the last good to 8%. The cores are frozen, so their polarisation is left out. The atoms described are any H, any hydroxyl's O, the nearest metal to any H on metal and, where electrons are trapped, the nearby metal or pair of metals whose spheres gain most s electrons in r²SCAN. Beside an H, those must also match the metals that hold the electrons in our DFT code. If that leaves no O or no metal, the most changed one is added, which is that within 4 Å whose 1s level the defect moves most, up or down. In, Ga and Zn count as bonded to O within 2.65, 2.35 and 2.5 Å, and to H within 2.45, 2.2 and 2.25, and H to O within 1.3.", "film's_making": "The film is modelled by 7 cubic, periodic and stoichiometric cells of 162 atoms, with no surface and no hydrogen of their own. A learned potential cooled each from a melt, at 10 K/ps from 1,900 to 700 K, at no pressure. 1 more of this film's cells was dropped for beginning to crystallise. r²SCAN relaxed the cells to zero pressure, though a cube keeps a shear stress of about 1 GPa, and aged them: it put a vacancy (neutral, and +2) or a proton at each O, or a hydride beside each metal atom, relaxed, undid that and relaxed again, and kept any form that was over 0.04 eV lower with no O–O or metal–metal bond. A wider search can still find lower ones. A sputtered or ALD film isn't made so, and its structure may differ.", "known_errors": "Against PySCF's r²SCAN with all electrons in 11 small molecules, the gradients at In, Ga and Zn were on average 10 to 12% too small with the usual potentials, and 2 to 4% with semicore ones, which free the next s and p shells. With either they were about 4% too small at O, and 3% too large at H. In four cells of amorphous InGaZnO₄, semicore potentials raised In's by 10%, Ga's by 9% and Zn's by 4%. No value here is corrected for that. In five defects' cells with the usual potentials, a cutoff of 600 eV or four k-points moved an element's in r²SCAN by under 1% on average. No larger cell was tried, and no second code has repeated a film.", "lab_check": "Against seven measured couplings of Zn, Ga and O in crystalline oxides and hydroxides, r²SCAN's median miss was 20%, which misses our bar of 15%, LAK's 20% and HSE06's 18%. r²SCAN's were 20 to 26% too small at three Ga, 43% at the one Zn, and up to 17% too large at three O. With semicore potentials, which we tried afterwards, its median miss was 18%. We found none at In or H, or in a film.", "series": "Quadrupole couplings: single H atoms in oxygen vacancies in amorphous In–Ga–Zn oxide (In:Ga:Zn = 5:1:6)", "cell": {"name": "cell 3, site 73, from a later search", "atoms_with_no_defect": "In30 Ga6 Zn36 O90", "side_Å": 12.78, "film's_density_g/cm³": 6.14}, "charge": "−1", "hydrogen_is": "H on metal", "metals_about_the_vacant_site_in_the_perfect_film": "InGaZn", "atoms_within_4_Å_of_the_defect_or_described_below,_by_their_numbers_in_this_cell,_xyz_in_Å": "the vacant site: 1.98 -0.38 0.37; H 161: 0.00 0.00 0.00; Zn 60: 2.11 0.84 1.33; Ga 33: 3.43 -1.13 0.86; In 22: 0.97 0.10 -1.59; In 26: -1.45 -0.94 1.12; O 154: 1.74 -1.87 -1.58; O 99: -2.10 -0.88 -1.02; O 111: 1.46 2.03 -0.65; O 149: -0.25 -2.67 0.72; O 94: 2.87 -2.97 1.06; O 74: -2.66 0.82 1.06; O 126: 3.71 1.95 1.43; O 101: 4.90 -1.14 -0.35; O 125: 0.83 1.39 2.67; Zn 52: 0.10 -2.92 -1.19; O 104: 2.90 0.48 -2.53; Zn 57: 1.20 -3.23 1.97; O 147: -0.29 0.27 -3.35; O 153: 4.71 -0.83 2.35; In 3: 3.47 2.26 -1.25; O 77: -1.29 -0.25 3.19; In 29: -3.20 0.99 -0.99; O 127: -1.71 2.62 -1.57; In 20: -1.67 1.86 2.52; In 11: -0.03 3.48 -0.75; Zn 71: -1.85 -0.89 -3.01; Zn 55: 2.65 -3.79 -0.77; O 107: -0.76 3.46 1.38; In 13: 3.24 -1.58 -3.16", "about_this_form": ["In r²SCAN this form's highest filled level lies over the conduction edge or within 0.3 eV of it, so in a larger cell the band may take its electrons.", "The perfect film here is a lower form of the cell, to which the search for this defect led.", "Its H is bonded as at charge +1, and metals nearby trap the two further electrons. Except in Ga-rich films with no In, such forms nearly always lie over their site's form at +1 in HSE06, even with the Fermi level at the conduction edge."], "nuclei": [{"nucleus": "²H of atom 161", "is": "an H on metal", "neighbours_(and_how_many_O_each_metal_has)": "In at 1.86 Å (4 O), In at 2.06 Å (5 O); nearest O at 2.50 and 2.59 Å", "C_Q_MHz": {"r²SCAN": 0.057, "LAK": 0.059, "HSE06": 0.059}, "η": {"r²SCAN": 0.14, "LAK": 0.14, "HSE06": 0.13}}, {"nucleus": "¹⁷O of atom 101", "is": "the most changed O within 4 Å", "neighbours_(and_how_many_O_each_metal_has)": "Ga at 1.91 Å (3 O), In at 2.10 Å (5 O), In at 2.20 Å (5 O)", "from_the_defect_Å": 3.1, "in_the_perfect_film": "Ga at 1.87 Å (4 O), In at 2.11 Å (5 O), In at 2.20 Å (5 O)", "moved_from_there_Å": 0.18, "in_the_perfect_film_in_r²SCAN": {"C_Q_MHz": -4.08, "η": 0.75}, "C_Q_MHz": {"r²SCAN": -3.95, "LAK": -3.76, "HSE06": -4.07}, "η": {"r²SCAN": 0.78, "LAK": 0.76, "HSE06": 0.84}}, {"nucleus": "¹¹⁵In of atom 22", "is": "the nearest metal to an H on metal", "neighbours": "O at 2.12, 2.17, 2.18 and 2.20 Å; H at 1.86 Å; nearest metal Zn at 3.17 Å", "from_the_defect_Å": 1.86, "in_the_perfect_film": "O at 2.11, 2.14, 2.19, 2.21 and 2.22 Å; nearest metal Zn at 3.16 Å", "moved_from_there_Å": 0.26, "in_the_perfect_film_in_r²SCAN": {"C_Q_MHz": 180, "η": 0.44}, "C_Q_MHz": {"r²SCAN": 166, "LAK": 165, "HSE06": 171}, "η": {"r²SCAN": 0.8, "LAK": 0.81, "HSE06": 0.79}}, {"nucleus": "⁷¹Ga of atom 33", "is": "a metal with a share of the trapped electrons", "neighbours": "O at 1.91, 1.93 and 1.98 Å; nearest metal Zn at 2.42 Å", "from_the_defect_Å": 1.71, "in_the_perfect_film": "O at 1.83, 1.87, 1.87 and 1.90 Å; nearest metal In at 3.06 Å", "moved_from_there_Å": 0.27, "s_electrons_gained_in_r²SCAN": 0.13, "in_the_perfect_film_in_r²SCAN": {"C_Q_MHz": -14.6, "η": 0.94}, "C_Q_MHz": {"r²SCAN": -22.6, "LAK": -24.2, "HSE06": -24.0}, "η": {"r²SCAN": 0.78, "LAK": 0.73, "HSE06": 0.74}}, {"nucleus": "⁶⁷Zn of atom 60", "is": "a metal with a share of the trapped electrons", "neighbours": "O at 1.93, 1.95 and 2.40 Å; nearest metal Ga at 2.42 Å", "from_the_defect_Å": 1.56, "in_the_perfect_film": "O at 1.89, 1.90, 1.91 and 2.25 Å; nearest metal Ga at 3.11 Å", "moved_from_there_Å": 0.48, "s_electrons_gained_in_r²SCAN": 0.06, "in_the_perfect_film_in_r²SCAN": {"C_Q_MHz": 38.6, "η": 0.18}, "C_Q_MHz": {"r²SCAN": 32.9, "LAK": 34.1, "HSE06": 34.3}, "η": {"r²SCAN": 0.36, "LAK": 0.37, "HSE06": 0.39}}], "other_atoms_within_4_Å": {"columns": "the atom (and its neighbours), its distance from the defect in Å, C_Q in MHz in the perfect film in r²SCAN, the same here in r²SCAN, LAK and HSE06, and η here in r²SCAN", "rows": ["In 26 (5 O and 1 H, was 5 O) 2.06 -246 -160 -158 -172 0.21", "O 154 (In2Zn2) 2.47 5.00 4.05 3.81 4.28 0.23", "O 99 (In3Zn) 2.50 1.16 -1.49 -1.47 -1.49 0.39", "O 111 (In3Zn) 2.59 3.02 -3.12 -2.89 -3.37 0.73", "O 149 (InZn3) 2.78 2.09 1.98 1.88 2.06 0.42", "O 94 (InGaZn2) 2.82 2.74 2.23 2.18 2.29 0.42", "O 74 (In3) 2.98 3.59 3.39 3.04 3.66 0.90", "O 126 (In2Zn, was In3Zn) 3.10 2.92 4.06 3.74 4.30 0.27", "O 125 (In2Zn2) 3.12 -2.55 3.21 2.95 3.31 0.36", "Zn 52 (4 O) 3.15 -19.6 -17.3 -17.6 -18.0 0.65", "O 104 (In3Zn) 3.17 -2.20 1.94 1.70 2.16 0.74", "Zn 57 (4 O) 3.36 41.4 41.0 41.7 41.4 0.63", "O 147 (In2Zn2) 3.37 -3.45 3.32 3.19 3.47 0.92", "O 153 (In2GaZn) 3.40 2.86 2.27 2.13 2.25 0.12", "In 3 (5 O, was 6 O) 3.44 -208 -267 -265 -280 0.82", "O 77 (In2Zn2) 3.45 -2.43 2.39 2.32 2.56 0.70", "In 29 (6 O) 3.49 204 236 235 249 0.47", "O 127 (In3Zn) 3.50 -2.82 -2.93 -2.67 -3.19 0.42", "In 20 (6 O) 3.55 -285 -301 -299 -319 0.77", "In 11 (5 O) 3.56 181 148 147 157 0.29", "Zn 71 (5 O) 3.64 -22.0 -23.8 -24.0 -24.8 0.26", "Zn 55 (5 O) 3.65 -14.5 -14.6 -14.9 -15.1 0.80", "O 107 (In4) 3.80 2.09 1.99 1.84 2.13 0.54", "In 13 (6 O) 3.94 146 130 128 137 0.52"]}, "run_times": ["r²SCAN ground state, with core levels and field gradients, in VASP, 2 runs (162 atoms): 595 to 657 s each on 16 vCPUs (AMD EPYC, Intel Xeon).", "LAK ground state, with core levels and field gradients, in VASP (162 atoms): 684 s on 16 vCPUs (AMD EPYC).", "HSE06 ground state, with core levels and field gradients, in VASP (162 atoms): 3,365 s on 16 vCPUs (AMD EPYC)."]}